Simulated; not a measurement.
{"material": "amorphous SiO₂/largely crystalline HfO₂ with an oxide layer of Lu", "family": "dipole layers between amorphous silica and largely crystalline hafnia", "design": {"dopant": "Lu", "codopant": null, "share": 50}, "added_cations_1e14_per_cm2": {"Lu": 7.26}, "method": "Learned potentials made this structure. NEP89 quenched the two films, and PET-MAD relaxed them, and then, with every mass set to 25 u, melted the middle of the stack at 5000 K, held it at 3200 K for 4.5 ps, cooled it to 1400 K in 9 ps and then to 100 K, and relaxed it. r²SCAN at 500 eV (PAW, Γ point, dipole correction) then relaxed it for up to 12 steps, towards 0.12 eV/Å. Atoms tagged 0 stayed where the potentials put them, and those tagged 2 moved as one body. The undoped stacks' and crystalline oxides' values were calculated beforehand in the DFT code, with the same PAW files. A threshold shift is the vacuum step of a blank, which is the same stack with a layer of HfO₂, less this stack's.", "check_against_measurements": "This method missed its check: for six elements, differences between mean shifts were 0.32 V off, where 0.25 was allowed and predicting no change gives 0.44. That supports a large change's direction, and not its size. The other quantities are unchecked. No measured shift was compared for Lu.", "limits": "There is no silicon channel, gate metal or fixed charge, and the layer was put at the interface by hand. The potentials have no explicit long-range electrostatics. PET-MAD's energies favour large dipoles more than r²SCAN's do, so it probably exaggerates differences between layers. The slab's free faces can set its gap. The melt's height is fixed by an assumed volume for each oxide, which the added thickness mostly repeats.", "note": "This is one small glass. Its step scatters from glass to glass by 0.6 to 1.2 V, depending on the layer, so only the mean of many is a prediction. A state's shares are as the DFT code divides it among the atoms, and another division would give other shares.", "zero_of_the_shifts": "The blank only adds HfO₂ to HfO₂, which should shift nothing, yet its vacuum step lies 0.26 ± 0.05 V from that of the stack with no layer, for an unknown cause. So the zero of these shifts is unsure by about that much, and those from the blank were mostly more negative than the measured ones. This layer's mean shift is negative from the blank and positive from the stack with no layer, so the calculation doesn't show which way it moves a threshold.", "threshold_shift_of_all_cells_V": {"mean": -0.252, "standard_error": 0.076, "cells": 128, "mean_from_the_stack_with_no_layer": 0.013}, "r2SCAN": {"vacuum_step_hafnia_less_silica_eV": -1.254, "slab_gap_eV": 4.041, "highest_filled_state_shares": {"O": 0.93, "Si": 0.0, "Hf": 0.03, "Lu": 0.03}, "lowest_empty_state_shares": {"O": 0.39, "Si": 0.0, "Hf": 0.61, "Lu": 0.0}, "threshold_shift_V": 0.288, "largest_force_left_eV_per_angstrom": 0.117, "dopants": {"Lu": {"effective_coordination_number": 5.53, "oxygen_bond_angstrom": 2.226, "share_of_its_oxygens_on_Si": 0.52, "share_of_its_oxygens_on_Hf": 0.58}}, "Si_O_Si_bridges": 40, "oxygens_on_one_Si": 17, "O_O_bonds": 0}, "HSE06_on_that_structure": {"vacuum_step_hafnia_less_silica_eV": -1.354, "slab_gap_eV": 5.1}, "structure_from_the_learned_potentials": {"cell_angstrom": [10.5, 10.5, 29.0], "elements": "O Si Si Si O O O Si O O O O O O O Si O O Si Si O O Si O O Si O O Si O Si O Si O Si O O O Si O O O O O Si Si O O O Si O O O O Si O O Si O O O O O Si O Si O Si Si Si O O O O Hf O O O Hf Hf O Hf O Hf Hf O O Hf O O O O Hf O O O O Hf Hf O O O Hf O O Hf O O O O Hf O Hf Hf O O Hf Hf Hf O O O O O O O O O Hf O O Hf Hf Hf Hf O O O O Hf O O O O O O Lu Lu O Lu Lu O O O O O O Lu Lu O Lu Lu O O", "tags": "00010101100101010011101101110001011110000001000010010101011110101100010112121211111222221212111212222222112122211212121121221211112122121122211111111111111111111111", "positions_angstrom": [[7.743, 0.365, 5.556], [9.655, 6.299, 8.175], [7.18, 1.645, 6.432], [0.125, 6.581, 10.951], [1.966, 5.513, 5.759], [2.734, 3.985, 9.664], [10.245, 7.582, 7.39], [1.882, 9.109, 10.256], [0.764, 10.211, 10.696], [6.762, 8.245, 5.362], [7.498, 1.3, 8.01], [9.359, 1.334, 10.143], [8.402, 5.485, 7.525], [5.612, 2.235, 18.031], [0.429, 5.288, 8.097], [3.681, 10.21, 12.443], [3.124, 0.401, 6.783], [3.268, 7.054, 7.521], [3.755, 7.402, 13.641], [1.772, 3.836, 10.938], [10.085, 6.903, 12.414], [9.973, 4.476, 5.805], [5.151, 6.451, 11.29], [2.224, 7.932, 13.84], [5.882, 6.712, 7.35], [0.05, 0.576, 17.069], [8.125, 0.39, 12.498], [7.219, 10.379, 10.178], [1.796, 0.036, 7.653], [5.55, 1.588, 6.232], [4.544, 6.226, 8.108], [3.228, 9.467, 11.064], [3.195, 3.532, 8.199], [9.474, 6.621, 9.755], [8.797, 4.202, 15.071], [8.27, 2.739, 14.407], [0.563, 0.421, 15.542], [1.057, 1.199, 8.547], [6.973, 10.341, 8.558], [4.412, 6.795, 5.223], [4.245, 4.676, 7.725], [9.366, 8.758, 5.371], [4.045, 2.17, 8.308], [5.235, 4.915, 12.03], [7.913, 9.271, 5.951], [8.308, 4.665, 6.128], [7.144, 5.593, 5.324], [2.264, 9.379, 8.698], [0.754, 5.068, 11.013], [2.872, 6.86, 5.943], [5.365, 10.351, 8.2], [4.832, 6.381, 9.703], [7.734, 9.245, 7.6], [5.007, 0.567, 12.177], [6.051, 6.814, 5.738], [1.052, 2.397, 10.91], [7.751, 3.126, 6.102], [8.046, 1.154, 11.051], [4.788, 7.285, 14.969], [4.827, 3.222, 13.833], [3.818, 6.921, 12.062], [1.903, 3.441, 7.187], [4.429, 8.991, 13.341], [0.908, 4.65, 6.664], [2.426, 0.214, 13.295], [3.963, 4.368, 13.056], [0.64, 10.018, 6.682], [0.274, 8.526, 6.191], [4.538, 0.976, 7.35], [0.45, 1.167, 10.066], [1.712, 7.989, 5.553], [7.315, 2.548, 11.263], [7.004, 7.492, 16.46], [2.116, 5.847, 21.956], [9.89, 2.169, 19.66], [10.09, 2.352, 21.749], [0.618, 5.989, 17.98], [2.117, 9.347, 21.959], [4.518, 2.212, 19.742], [4.384, 5.696, 19.678], [10.3, 4.671, 14.795], [9.963, 6.025, 19.548], [0.594, 9.788, 17.938], [3.583, 9.346, 23.356], [6.247, 0.603, 22.254], [7.363, 2.354, 21.957], [4.835, 5.852, 21.772], [6.247, 7.601, 22.255], [8.111, 2.621, 18.796], [4.878, 0.6, 23.729], [8.9, 7.922, 19.191], [7.693, 4.103, 23.773], [10.159, 9.45, 19.691], [1.746, 8.065, 16.228], [5.66, 5.837, 18.089], [7.36, 9.353, 21.96], [3.723, 0.122, 15.772], [3.583, 2.346, 23.356], [8.84, 2.351, 23.337], [10.132, 7.602, 23.704], [7.692, 0.604, 23.772], [10.088, 5.85, 21.749], [3.582, 5.846, 23.354], [4.835, 9.352, 21.773], [0.419, 2.009, 17.837], [7.176, 0.796, 18.229], [2.435, 7.596, 23.773], [6.346, 9.383, 18.194], [2.435, 4.096, 23.772], [4.878, 7.598, 23.73], [1.003, 0.596, 22.237], [3.141, 3.546, 16.456], [2.127, 7.621, 18.111], [1.003, 4.096, 22.234], [7.756, 5.232, 14.163], [2.434, 0.596, 23.777], [6.93, 4.091, 17.957], [8.84, 5.85, 23.337], [7.686, 7.282, 14.651], [3.444, 7.561, 19.885], [10.133, 4.098, 23.705], [0.801, 7.666, 20.016], [10.13, 0.601, 23.705], [4.878, 4.1, 23.731], [6.004, 7.569, 20.122], [4.836, 2.353, 21.774], [3.553, 0.51, 19.484], [6.059, 0.662, 20.098], [4.617, 9.297, 19.553], [5.868, 4.012, 16.216], [2.118, 2.345, 21.959], [7.126, 7.355, 18.477], [1.002, 7.597, 22.235], [8.839, 9.351, 23.337], [2.119, 9.742, 15.045], [7.362, 5.852, 21.958], [8.455, 4.255, 16.635], [8.12, 5.56, 18.921], [7.693, 7.601, 23.771], [6.247, 4.102, 22.255], [10.088, 9.351, 21.749], [5.856, 4.097, 20.069], [0.695, 0.675, 20.217], [0.286, 4.059, 19.88], [1.305, 7.626, 10.484], [2.73, 3.8, 12.236], [1.749, 4.061, 17.949], [6.417, 9.468, 12.218], [3.119, 5.88, 17.91], [6.805, 3.575, 12.965], [8.207, 0.564, 14.805], [8.913, 0.511, 16.888], [9.458, 7.738, 15.02], [6.473, 0.702, 16.08], [3.924, 8.661, 17.718], [7.07, 9.173, 14.259], [3.416, 5.526, 14.076], [4.676, 2.192, 15.884], [4.34, 5.423, 16.177], [3.27, 3.872, 19.534], [0.519, 6.608, 14.289], [5.358, 9.198, 16.096], [6.401, 7.347, 11.745], [8.741, 0.34, 19.524]]}, "structure_after_r2SCAN": {"cell_angstrom": [10.5, 10.5, 29.0], "elements": "O Si Si Si O O O Si O O O O O O O Si O O Si Si O O Si O O Si O O Si O Si O Si O Si O O O Si O O O O O Si Si O O O Si O O O O Si O O Si O O O O O Si O Si O Si Si Si O O O O Hf O O O Hf Hf O Hf O Hf Hf O O Hf O O O O Hf O O O O Hf Hf O O O Hf O O Hf O O O O Hf O Hf Hf O O Hf Hf Hf O O O O O O O O O Hf O O Hf Hf Hf Hf O O O O Hf O O O O O O Lu Lu O Lu Lu O O O O O O Lu Lu O Lu Lu O O", "tags": "00010101100101010011101101110001011110000001000010010101011110101100010112121211111222221212111212222222112122211212121121221211112122121122211111111111111111111111", "positions_angstrom": [[7.743, 0.365, 5.556], [9.655, 6.299, 8.175], [7.18, 1.645, 6.432], [0.1, 6.618, 10.947], [1.966, 5.513, 5.759], [2.681, 3.977, 9.644], [10.245, 7.582, 7.39], [1.891, 9.113, 10.253], [0.796, 10.225, 10.71], [6.762, 8.245, 5.362], [7.498, 1.3, 8.01], [9.292, 1.153, 10.069], [8.402, 5.485, 7.525], [5.33, 2.102, 17.845], [0.429, 5.288, 8.097], [3.631, 10.213, 12.428], [3.124, 0.401, 6.783], [3.268, 7.054, 7.521], [3.598, 7.354, 13.518], [1.651, 3.828, 10.865], [10.039, 6.921, 12.4], [9.973, 4.476, 5.805], [5.101, 6.348, 11.295], [2.077, 7.909, 13.657], [5.882, 6.712, 7.35], [-0.192, 0.406, 16.912], [8.071, 0.271, 12.445], [7.147, 10.312, 10.17], [1.796, 0.036, 7.653], [5.55, 1.588, 6.232], [4.544, 6.226, 8.108], [3.267, 9.476, 11.019], [3.195, 3.532, 8.199], [9.454, 6.649, 9.743], [8.674, 4.061, 14.978], [8.171, 2.595, 14.317], [0.258, 0.249, 15.357], [1.057, 1.199, 8.547], [6.973, 10.341, 8.558], [4.412, 6.795, 5.223], [4.245, 4.676, 7.725], [9.366, 8.758, 5.371], [4.045, 2.17, 8.308], [5.081, 4.808, 11.99], [7.913, 9.271, 5.951], [8.308, 4.665, 6.128], [7.144, 5.593, 5.324], [2.264, 9.379, 8.698], [0.708, 5.103, 10.983], [2.872, 6.86, 5.943], [5.365, 10.351, 8.2], [4.877, 6.359, 9.694], [7.734, 9.245, 7.6], [4.985, 0.559, 12.248], [6.051, 6.814, 5.738], [0.834, 2.454, 10.82], [7.751, 3.126, 6.102], [8.008, 1.063, 11.023], [4.6, 7.154, 14.832], [4.616, 3.109, 13.752], [3.745, 6.895, 11.952], [1.903, 3.441, 7.187], [4.322, 8.943, 13.303], [0.908, 4.65, 6.664], [2.326, 0.191, 13.212], [3.782, 4.262, 12.978], [0.64, 10.018, 6.682], [0.274, 8.526, 6.191], [4.538, 0.976, 7.35], [0.395, 1.134, 10.033], [1.712, 7.989, 5.553], [7.294, 2.464, 11.208], [6.751, 7.299, 16.287], [1.736, 5.698, 21.753], [9.6, 2.024, 19.462], [9.71, 2.203, 21.546], [0.32, 5.858, 17.769], [1.737, 9.198, 21.756], [4.193, 2.07, 19.529], [4.066, 5.556, 19.474], [10.185, 4.549, 14.756], [9.66, 5.885, 19.334], [0.366, 9.614, 17.764], [3.203, 9.197, 23.153], [5.867, 0.454, 22.051], [6.983, 2.205, 21.754], [4.455, 5.703, 21.569], [5.867, 7.452, 22.052], [7.818, 2.462, 18.63], [4.498, 0.451, 23.526], [8.608, 7.776, 18.948], [7.313, 3.954, 23.57], [9.839, 9.297, 19.493], [1.442, 7.889, 15.996], [5.367, 5.684, 17.911], [6.98, 9.204, 21.756], [3.469, -0.003, 15.683], [3.203, 2.197, 23.153], [8.46, 2.202, 23.134], [9.752, 7.453, 23.501], [7.312, 0.455, 23.569], [9.708, 5.702, 21.546], [3.202, 5.697, 23.151], [4.455, 9.203, 21.57], [0.171, 1.847, 17.643], [6.888, 0.644, 18.076], [2.055, 7.447, 23.57], [6.045, 9.235, 18.003], [2.055, 3.947, 23.569], [4.498, 7.449, 23.526], [0.623, 0.448, 22.034], [2.924, 3.417, 16.291], [1.82, 7.492, 17.916], [0.623, 3.947, 22.031], [7.638, 5.058, 14.042], [2.054, 0.447, 23.574], [6.679, 3.947, 17.785], [8.46, 5.701, 23.134], [7.487, 7.112, 14.491], [3.1, 7.428, 19.676], [9.753, 3.949, 23.502], [0.472, 7.515, 19.829], [9.75, 0.452, 23.502], [4.498, 3.951, 23.527], [5.66, 7.422, 19.924], [4.456, 2.204, 21.57], [3.242, 0.369, 19.255], [5.726, 0.514, 19.904], [4.298, 9.154, 19.338], [5.674, 3.883, 16.036], [1.738, 2.196, 21.755], [6.822, 7.211, 18.292], [0.622, 7.448, 22.031], [8.459, 9.202, 23.134], [1.899, 9.649, 14.897], [6.982, 5.703, 21.754], [8.272, 4.102, 16.53], [7.805, 5.424, 18.774], [7.313, 7.452, 23.568], [5.867, 3.953, 22.052], [9.708, 9.202, 21.546], [5.524, 3.95, 19.882], [0.374, 0.521, 20.016], [-0.02, 3.915, 19.68], [1.291, 7.643, 10.471], [2.577, 3.652, 12.166], [1.457, 3.927, 17.714], [6.332, 9.371, 12.158], [2.819, 5.747, 17.698], [6.641, 3.392, 12.932], [8.088, 0.418, 14.711], [8.675, 0.328, 16.801], [9.224, 7.534, 14.977], [6.265, 0.576, 15.918], [3.628, 8.503, 17.505], [6.949, 9.056, 14.166], [3.186, 5.443, 13.935], [4.452, 2.046, 15.732], [4.129, 5.292, 16.028], [2.954, 3.731, 19.325], [0.407, 6.536, 14.33], [5.154, 9.078, 15.903], [6.353, 7.191, 11.867], [8.427, 0.185, 19.38]]}, "run_times": ["melt and quench of 2 cells with the learned potential PET-MAD, 64 runs (164 atoms): 2,737 to 4,659 s each on 4 vCPUs (AMD EPYC, Intel Xeon).", "r²SCAN relaxation, 128 runs (164 atoms): 130 to 1,307 s each on 16 vCPUs (AMD EPYC, Intel Xeon).", "HSE06 single point, 4 runs (164 atoms): 473 to 563 s each on 16 vCPUs (AMD EPYC)."]}